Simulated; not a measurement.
{"formula": "C8H10N2OS", "space_group": "P-1", "property": "Bader charges", "method": {"name": "r²SCAN+rVV10, with Bader's analysis of the density", "program": "our DFT code", "known_error": "In our tests on over 100 crystals, our DFT code's and VASP's mean charges of an element differed by 0.01 e in the median, and by about 0.3 e at most, in perchlorates, where our DFT code's match a calculation with all the electrons."}, "notes": ["Sites are numbered by element in the order of the structure's list, and are given only where an element's atoms differ by 0.05 e or more.", "A Bader charge is not an oxidation state: in a salt it's usually smaller, and in an alloy it also counts how the atoms share the space.", "Our own script averages the atoms' charges, and gives any maximum of the density on a bond between two like atoms of a non-metal or metalloid to those atoms.", "The remaining notes are on the crystal's structure and ground state.", "In a crystal of molecules, the gap in r²SCAN+rVV10 was typically 35 to 45% narrower than by G₀W₀ in our tests."], "structure": {"cell": {"a": 6.675, "b": 8.339, "c": 8.817, "alpha": 65.04, "beta": 70.55, "gamma": 82.09}, "sites": [["C", "2i", 0.0045, 0.0049, 0.2827], ["C", "2i", 0.0065, 0.7643, 0.9876], ["C", "2i", 0.0259, 0.5141, 0.2513], ["C", "2i", 0.082, 0.3908, 0.869], ["C", "2i", 0.2033, 0.824, 0.9661], ["C", "2i", 0.2253, 0.5713, 0.2283], ["C", "2i", 0.3121, 0.7266, 0.0862], ["C", "2i", 0.3928, 0.3086, 0.4037], ["H", "2i", 0.0335, 0.1001, 0.7466], ["H", "2i", 0.0466, 0.6042, 0.6361], ["H", "2i", 0.1151, 0.9546, 0.3591], ["H", "2i", 0.1406, 0.949, 0.6441], ["H", "2i", 0.2355, 0.4359, 0.8529], ["H", "2i", 0.2734, 0.9451, 0.8574], ["H", "2i", 0.274, 0.2598, 0.2398], ["H", "2i", 0.3937, 0.5539, 0.3965], ["H", "2i", 0.3961, 0.0822, 0.3714], ["H", "2i", 0.4656, 0.7726, 0.0695], ["O", "2i", 0.109, 0.1501, 0.1253], ["N", "2i", 0.3372, 0.4794, 0.3517], ["N", "2i", 0.3417, 0.2088, 0.3375], ["S", "2i", 0.472, 0.779, 0.4452]], "relaxed_in": "r²SCAN+rVV10", "starting_structure": "a measured one from the Crystallography Open Database"}, "values": {"mean_charges_e": {"C": 0.27, "H": 0.19, "O": -1.17, "N": -1.33, "S": -0.19}, "charges_of_unlike_sites_e": {"C1": 0.43, "C2": 0.51, "C3": -0.03, "C4": 0.0, "C5": -0.02, "C6": 0.35, "C7": -0.02, "C8": 0.94, "H1": 0.05, "H2": 0.07, "H3": 0.05, "H4": 0.05, "H5": 0.07, "H6": 0.08, "H7": 0.47, "H8": 0.47, "H9": 0.47, "H10": 0.07}, "mean_basin_volumes_Å3": {"C": 9.9, "H": 5.3, "O": 14.4, "N": 14.5, "S": 30.6}}, "ground_state": {"method": "r²SCAN+rVV10", "program": "our DFT code", "energy_above_hull_meV_per_atom": 181, "magnetic_order": "none"}, "run_times": {"this_property": ["Our DFT code, r²SCAN+rVV10 single point with Bader charges (44 atoms, 96 k-points): 29 s on 16 vCPUs (AMD EPYC)."]}}